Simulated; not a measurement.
{"formula": "Cu2MnAl", "space_group": "Fm-3m", "property": "relaxed structure and ground state", "method": {"name": "PBE", "program": "dft", "in_general": "The crystal is relaxed with density functional theory in a plane-wave PAW code, using PBE, a GGA functional, with spin. DFT starts from a learned potential's guess (PET-MAD or PET-OMat) where that lies near the starting structure, and from the starting structure too where the guess goes far. A few collinear magnetic orders are tried wherever a moment survives, and the relaxation keeps the starting symmetry unless such an order lowers it. All this is at 0 K, for perfectly ordered crystals, without zero-point energy, spin–orbit coupling, a Hubbard U or long-range dispersion forces."}, "values": {"volume_Å3_per_atom": 13.04, "density_g_per_cm3": 6.65, "formation_energy_eV_per_atom": -0.118, "band_gap_eV": 0.0, "magnetic_order": "ferromagnetic", "net_spin_moment_μB_per_formula_unit": 3.5, "largest_atomic_spin_moment_μB": 3.37}, "structure": {"cell": {"a": 5.931}, "sites": [["Cu", "8c", 0.25, 0.25, 0.25], ["Mn", "4a", 0, 0, 0], ["Al", "4b", 0.5, 0.5, 0.5]], "relaxed_in": "PBE", "starting_structure": "a measured one from the Crystallography Open Database", "before_relaxation": {"space_group": "Fm-3m", "cell": {"a": 5.95}, "sites": [["Cu", "8c", 0.25, 0.25, 0.25], ["Mn", "4a", 0, 0, 0], ["Al", "4b", 0.5, 0.5, 0.5]]}}, "measured": ["Measured at an unlisted temperature: a = 5.950 Å (Wyckoff, The Structure of Crystals, second edition, 1931; COD 5910083). Cells that old were often given in kX units, and so may be 0.2% too short. The relaxed volume is 0.9% smaller."], "notes_on_the_results": {"notes": ["Relaxed Cu₂MnAl: space group Fm-3m, 4 atoms in the primitive cell, 13.04 Å³ per atom, 6.65 g/cm³", "Neighbours: Cu has 4 Al at 2.57 Å, 4 Mn at 2.57 Å and 6 Cu at 2.97 Å. Mn has 8 Cu at 2.57 Å and 6 Al at 2.97 Å. Al has 8 Cu at 2.57 Å and 6 Mn at 2.97 Å.", "Formation energy: −0.118 eV per atom, from fcc Cu (space group Fm-3m), α-Mn (space group I-43m, taken as ferrimagnetic, unlike the real metal) and fcc Al (space group Fm-3m).", "Magnetism: ferromagnetic, with a net moment of 3.50 μB per formula unit (μ₀M = 0.783 T). The moments within atomic spheres, whose radii are about 0.4 of each atom's shortest bond and so grow with it, are Cu 0.05, Mn 3.37, Al −0.06 μB.", "This is the lowest state found from five collinear starts. On the structure relaxed from parallel spins, rougher runs with fewer k-points give the states these energies in meV per Mn, by the share of Mn–Mn pairs that are opposed: parallel, 0; 1/3 at 4.19 Å and 1/3 at 5.93 Å, +61; 2/3 at 4.19 Å and none at 5.93 Å, +126; half at 4.19 Å and all at 5.93 Å, +186. With each relaxed and with the full k-points, the best other state of short period lies 110 meV per Mn higher. An order that turns over less often, as with two layers up and two down, or unevenly, as with one spin in four, lies closer to parallel spins, at +61 meV per Mn in the rougher runs, but isn't counted as the best other state. The list leaves out further states, from +209 up.", "Band gap (PBE): none, so it is a metal. The density of states at the Fermi level, averaged over about 0.1 eV, is 0.33 per eV per atom. Its spin polarisation is 0%."]}, "run_times": {"this_calculation": ["PBE single point, 8 runs (spin-polarised): from 3 s (4 atoms, 6×6×6 k-mesh) to 11 s (16 atoms, 216 k-points, light settings) on 4 vCPUs (AMD EPYC), summing to 53 s.", "PBE relaxation, 3 runs (spin-polarised): from 5 s (4 atoms, 9×9×9 k-mesh, 5 steps) to 11 s (8 atoms, 392 k-points, 6 steps) on 4 vCPUs (AMD EPYC), summing to 26 s.", "PBE relaxation (8 atoms, 768 k-points, spin-polarised, 4 steps): 6 s on 16 vCPUs (AMD EPYC).", "PBE single point with band energies (4 atoms, 16×16×16 k-mesh, bands at 145 k-points, spin-polarised): 12 s on 4 vCPUs (AMD EPYC).", "Together these used 7.7 vCPU-minutes."]}}